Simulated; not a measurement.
{"formula": "Rb2NbNiS4", "space_group": "Fddd", "property": "refractive index and optical absorption", "method": {"name": "r²SCAN+rVV10 by independent particles, moved to HSE06's gap, without excitons, local fields, phonons or spin–orbit coupling", "program": "dft", "known_error": "We have no test on magnets, and in our tests on 54 other crystals with direct gaps over 1.2 eV, it missed the refractive index measured below the gap by 3% on average."}, "notes": ["HSE06 can open a false gap in a magnetic chalcogenide, pnictide or intermetallic compound of V, Cr, Fe, Co or Ni that is really a metal, or make a real gap far too wide: in one of our tests three times the measured one.", "The onsets share the error of HSE06's gap. In our tests on 44 magnetic insulators of 3d metals, HSE06 missed the measured gap, mostly an edge of absorption, by 0.7 eV on average, and was usually too wide.", "The remaining notes are on the crystal's structure and ground state.", "r²SCAN's large moments can open a gap in a chalcogenide or pnictide of Fe, Co or Ni that is really a metal, as FeSe is, though a real gap may also be over twice as wide.", "r²SCAN+rVV10 can choose the wrong magnetic order, or give one to a crystal that really has none."], "caution": "Some of these results are doubtful; see the notes after them.", "structure": {"origin_choice": 2, "cell": {"a": 5.549, "b": 13.234, "c": 23.719}, "sites": [["Rb", "16g", 0.125, 0.125, 0.4475], ["Ni", "8a", 0.125, 0.125, 0.125], ["Nb", "8b", 0.125, 0.125, 0.625], ["S", "32h", 0.1227, 0.2783, 0.3207]], "relaxed_in": "r²SCAN+rVV10", "starting_structure": "a calculated one, made by putting other elements into a structure from the Materials Project or the Crystallography Open Database and relaxing it with the learned potential PET-OMat"}, "values": {"refractive_index_at_long_wavelengths": 2.09, "electronic_permittivity": 4.38, "refractive_index_at_589_nm": 2.19, "refractive_index_at_589_nm_by_polarisation": {"along a": 2.39, "along b": 2.11, "along c": 2.04}, "birefringence_at_long_wavelengths": 0.299, "birefringence_at_589_nm": 0.363, "abbe_number": null, "onset_of_direct_absorption_at_1_per_μm_eV": 2.68, "onset_above_band_gap_eV": 0.01, "onset_of_direct_absorption_at_10_per_μm_eV": 2.73, "direct_absorption_at_589_nm_per_μm": 0, "efficiency_of_an_ideal_solar_cell_0.5_μm_thick_by_direct_absorption_percent": 5.0}, "ground_state": {"method": "r²SCAN+rVV10", "program": "dft", "energy_above_hull_meV_per_atom": 27, "magnetic_order": "antiferromagnetic"}, "notes_on_the_results": {"notes": ["Every transition is moved up by 1.99 eV, which makes the least direct gap 2.68 eV, as in HSE06. That is also its band gap, to within 0.02 eV.", "The transition across r²SCAN+rVV10's least direct gap is weak: its Kane energy 2|p|²/m is 0.01 eV, as a mean over polarisations (0.00 along a, 0.03 along b and 0.00 along c). That is summed over the 2 transitions within about 0.03 eV of the lowest. The first transition at that point whose mean Kane energy is 1 eV or more lies 2.76 eV higher. But absorption is strong just above that gap, so the transition across the least direct gap doesn't describe the edge.", "The polarisations' onsets lie close together: their spread, from where one reaches 1 per μm to where all do, is 0.02 eV.", "Up to 10 eV, the mean ε₂, smoothed by 0.1 eV, has 5 peaks, of which the lowest in energy and the most prominent are 0.54 at 3.1 eV, 5.4 at 5.4 eV, 5.5 at 6.0 eV and 5.9 at 7.7 eV.", "The mean index rises by 0.1147 from 656 to 486 nm, for an Abbe number of 10.4, which doesn't count, since the crystal absorbs at or near those wavelengths.", "Sunlight (AM1.5G) offers 4.3 mA/cm² above the band gap of 2.67 eV, of which a film 500 nm thick on a mirror, with no reflection at its front, absorbs 2.3. With only the radiative loss of a perfect absorber with that gap, a film's efficiency would be 5.0%. That is as uncertain as the absorption near the edge.", "The shift exceeds the gap that it corrects, so the strength of the absorption near the edge is uncertain. Where that absorption is strong, the index is uncertain too, even at long wavelengths. In a magnet one shift for all transitions is crude, and those within an ion's own shell, which colour many such crystals, are missing. Its magnetic order, with its orbitals, has less symmetry than the given structure, and so adds to any difference between polarisations. Domains, or warmth, would average that part out.", "The order of its spins splits polarisations that the given structure makes alike, so the spread of the onsets is unsure, and the birefringence may owe something to that order.", "The remaining notes are on the crystal's structure and ground state.", "In its magnetic order, a distortion strains the crystal by up to 0.3% and shifts atoms by up to 0.05 Å, which is averaged out in the structure that is given."]}, "run_times": {"this_property": ["HSE06 single point with band energies (32 atoms, 8 k-points, bands at 5 k-points, spin-polarised): 2.5 min on 32 vCPUs (Intel Xeon).", "r²SCAN+rVV10 single point with independent-particle optics (32 atoms, 60 k-points, 341 bands, k·p interpolation between the k-points, spin-polarised): 3.6 min on 16 vCPUs (AMD EPYC).", "r²SCAN+rVV10 single point with independent-particle optics (32 atoms, 60 k-points, 1 k-point for the optics, 89 empty bands, spin-polarised): 8.1 min on 16 vCPUs (Intel Xeon).", "Together these used 4.5 vCPU-hours."]}}